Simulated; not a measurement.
{"formula": "CsGaF4", "space_group": "P4/mmm", "property": "effective masses", "method": {"name": "r²SCAN without spin–orbit coupling or phonons, as the bare bands' conductivity masses, averaged over each edge's carriers at 300 K", "program": "The DFT code and BoltzTraP2 26.3.1", "known_error": "We have no test on bands as narrow as its holes', whose masses depend strongly on the functional, and whose real carriers often hop as small polarons, while in our tests the electrons' masses of 12 semiconductors were 8% off HSE06's."}, "notes": ["A carrier's mass is the harmonic mean over directions.", "The distance to the next band is the least at one k-point, among the states within 0.1 eV of the edge.", "The remaining notes are on the crystal's structure and ground state.", "The gap of a halide in r²SCAN is typically 25 to 35% too narrow, by our tests."], "values": {"electron_mass_mₑ": 0.53, "electron_masses_by_direction_mₑ": {"in the ab plane": 0.5, "along c": 0.61}, "electron_density_of_states_mass_mₑ": 0.53, "effective_density_of_conduction_states_at_300_K_per_cm3": 9.6e+18, "conduction_bottom_at": "Γ", "distance_to_the_next_conduction_band_eV": 2.02, "hole_mass_mₑ": 3.6, "hole_masses_by_direction_mₑ": {"in the ab plane": 3.8, "along c": 3.2}, "hole_density_of_states_mass_mₑ": 5.5, "effective_density_of_valence_states_at_300_K_per_cm3": 3.2e+20, "valence_top_at": "A", "distance_to_the_next_valence_band_eV": 0.0}, "structure": {"cell": {"a": 3.88, "c": 6.453}, "sites": [["Cs", "1a", 0, 0, 0], ["Ga", "1d", 0.5, 0.5, 0.5], ["F", "2e", 0, 0.5, 0.5], ["F", "2h", 0.5, 0.5, 0.217]], "relaxed_in": "r²SCAN", "starting_structure": "a calculated one, made by putting other elements into a structure from the Materials Project or the Crystallography Open Database and relaxing it with the learned potential PET-OMat"}, "ground_state": {"method": "r²SCAN", "program": "dft", "energy_above_hull_meV_per_atom": 0, "magnetic_order": "none"}, "notes_on_the_results": {"notes": ["Two bands meet at the valence top, to within 5 meV."]}, "run_times": {"this_property": ["r²SCAN single point with band energies, 6 runs (6 atoms, 100 k-points): from 6 s (bands at 65 k-points) to 10 s (bands at 320 k-points) on 4 vCPUs (Intel Xeon), summing to 45 s.", "BoltzTraP2, band interpolation and Boltzmann transport (6 atoms, 5 bands, 335 irreducible k-points): 27 s on 4 vCPUs (AMD EPYC).", "Together these used 4.8 vCPU-minutes."]}}